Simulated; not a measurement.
{"formula": "AgSb", "space_group": "P-1", "property": "relaxed structure and formation energy", "method": {"name": "r²SCAN", "program": "dft", "known_error": "On compounds other than oxides and halides in our tests, it missed measured formation enthalpies by 0.06 eV per atom and volumes by 1.6% on average. Its competing phases and elements may have used any of our builds. Put on one zero, their energies agreed within 0.13 meV per atom in nine of ten, but about one magnetic run in fifty ended in another state."}, "notes": ["The values with spin–orbit coupling rest on a further run, with no atom moved. All the others leave it out.", "The hull is built from a list of measured and predicted phases of these elements, in the same method. Most of those were relaxed by a learned potential and then loosely by DFT, which in a few left the potential's cell as it was.", "In our tests the cohesive energies of 22 transition metals missed by 0.4 eV per atom on average, and a compound carries its elements' errors in proportion.", "The states at the Fermi level are averaged over about 0.1 eV.", "The formation energy is relative to fcc Ag and rhombohedral Sb.", "Our list of phases has no other structure of this formula, so none was compared."], "structure": {"cell": {"a": 4.457, "b": 4.736, "c": 5.103, "alpha": 110.84, "beta": 94.36, "gamma": 103.71}, "sites": [["Ag", "2i", 0.1602, 0.0244, 0.2804], ["Sb", "2i", 0.3018, 0.5661, 0.8054]], "relaxed_in": "r²SCAN", "before_relaxation": {"source": "a calculated one from the Alexandria database", "space_group": "P-1", "cell": {"a": 4.378, "b": 4.799, "c": 5.243, "alpha": 112, "beta": 93.61, "gamma": 102.9}, "sites": [["Ag", "2i", 0.151, 0.0328, 0.2775], ["Sb", "2i", 0.2989, 0.5634, 0.805]]}}, "values": {"formation_energy_eV_per_atom": 0.121, "energy_above_hull_meV_per_atom": 121, "cohesive_energy_eV_per_atom": 2.59, "band_gap_eV": 0.0, "states_at_fermi_level_per_eV_per_atom": 0.33, "unenhanced_sommerfeld_coefficient_mJ_per_K2_per_mol_of_atoms": 0.78, "density_g_per_cm3": 7.92, "volume_Å3_per_atom": 24.07, "magnetic_order": "none", "formation_energy_with_spin_orbit_eV_per_atom": 0.123, "band_gap_with_spin_orbit_eV": 0.0, "states_at_fermi_level_with_spin_orbit_per_eV_per_atom": 0.33, "dimensions_of_bonding": 3, "is_polar": false, "nearest_neighbours_Å": {"Ag–Ag": 2.8, "Ag–Sb": 2.85}, "neighbours": {"Ag": "2 Ag at 2.80 and 3.01 Å and 5 Sb at 2.85 to 3.25 Å", "Sb": "5 Ag at 2.85 to 3.25 Å and 1 Sb at 2.89 Å"}, "lowest_mixture_of_other_formulas": [{"formula": "Ag", "share_of_atoms": 0.5}, {"formula": "Sb", "share_of_atoms": 0.5}], "energy_above_that_mixture_meV_per_atom": 121}, "notes_on_the_results": {"notes": ["DFT reaches this structure both by itself and after a learned potential has taken the relaxation's first steps. No distortion of lower symmetry was looked for, except any that an order of spins or orbitals brings, so the crystal may be unstable against one.", "No lower state came from starting with parallel spins."]}, "run_times": {"relaxation_and_ground_state": ["The learned potential PET-MAD, first guess at the structure, which DFT may not use (4 atoms): 14 s on 4 vCPUs (AMD EPYC).", "r²SCAN single point, 8 runs (4 atoms): from 5 s (378 k-points, light settings) to 29 s (336 k-points, spin-polarised, light settings) on 4 vCPUs, summing to 2.3 min.", "r²SCAN relaxation, 5 runs (4 atoms): from 12 s (432 k-points, 4 steps) to 1.7 min (2,310 k-points, 12 steps) on 16 vCPUs (Intel Xeon), summing to 3.6 min.", "r²SCAN relaxation (4 atoms, 150 k-points, 5 steps): 7 s on 4 vCPUs (AMD EPYC).", "r²SCAN single point with band energies (4 atoms, 504 k-points, bands at 1,193 k-points): 14 s on 16 vCPUs (Intel Xeon).", "r²SCAN single point with density of states (4 atoms, 1,540 k-points): 24 s on 16 vCPUs (Intel Xeon).", "r²SCAN+SOC single point with density of states (4 atoms, 1,540 k-points): 80 s on 16 vCPUs (Intel Xeon).", "Together these used 99 vCPU-minutes."]}}